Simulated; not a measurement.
{"formula": "RbCdFeCl5", "space_group": "C2/c", "property": "orbital make-up of the electronic states", "method": {"name": "r²SCAN+U+rVV10 (U = 2.5 eV on Fe), with Löwdin's projections of the states", "program": "our DFT code", "known_error": "In our tests on eleven compounds of Cr to Ni, VASP's U, which acts on other orbitals than our DFT code's, gave the d states 1 to 9 points more of the valence edge, in one made the lowest empty state another band's, and moved the d states' centre up by up to 0.4 eV and the anion's p down by up to 0.6 in the five where those were compared, while another choice of orbitals often changes a share by 10 to 60% of itself."}, "notes": ["Our DFT code projects the states on free atoms' orbitals, made orthogonal by Löwdin's method, and our own script averages over energy, so counts and shares are approximate.", "A shell's centre is the mean energy of the middle 80% of its filled states, over all its element's atoms, and its marks are the means around their 10% and 90% points. Its count includes its share of the bonds, so a formally empty shell has one too.", "In our tests against measurement (in arXiv:1505.05245 and arXiv:2007.11150), r²SCAN put the d states of Zn and Cd 1.6 to 3.2 eV too high.", "Energies are from the valence-band top, and states are counted down to −12 eV, or −17 for Rb 4p, Cd 4d and Cl 3p. A shell may have gaps between its marks, so its centre is a mean and needn't be a level. Weight in a distant band can pull a mark far out, and the centre too.", "The U lowers the filled states of the shell that it acts on and raises the empty ones, so these figures depend on its size.", "The shares of the highest filled and the lowest empty state are means over any states that are degenerate with them. Those within 0.3 eV can differ, since a flatter band nearby can outweigh that state.", "The rest of the states lies in shells that aren't named, such as most elements' outer s, or in no orbital, as between the atoms. Most metals' empty p shells aren't projected on, so their neighbours' counts and shares take in part of that weight.", "These states are calculated without spin–orbit coupling, which would split Rb 4p.", "The remaining notes are on the crystal's structure and ground state.", "In our tests on five chlorides and bromides, the gap in r²SCAN with a U was up to 1.5 eV too narrow.", "r²SCAN+U+rVV10 can choose the wrong magnetic order, or give one to a crystal that really has none."], "caution": "The crystal's structure or ground state is in some doubt; see the notes after the results.", "structure": {"cell": {"a": 8.659, "b": 11.847, "c": 9.271, "beta": 111.03}, "sites": [["Rb", "4e", 0, 0.35, 0.25], ["Cd", "4a", 0, 0, 0], ["Fe", "4e", 0, 0.6851, 0.25], ["Cl", "4e", 0, 0.0798, 0.25], ["Cl", "8f", 0.1136, 0.204, 0.6076], ["Cl", "8f", 0.1828, 0.4252, 0.9462]], "relaxed_in": "r²SCAN+U+rVV10 (U = 2.5 eV on Fe)", "starting_structure": "a calculated one from the Alexandria database"}, "values": {"filled_shells": {"Rb 4p": {"electrons_per_atom": 6.0, "centre_eV": -9.41, "lower_mark_eV": -9.4, "upper_mark_eV": -9.4}, "Cd 4d": {"electrons_per_atom": 10.0, "centre_eV": -7.58, "lower_mark_eV": -7.8, "upper_mark_eV": -7.1}, "Fe 3d": {"electrons_per_atom": 6.2, "centre_eV": -3.58, "lower_mark_eV": -5.2, "upper_mark_eV": -0.4}, "Cl 3p": {"electrons_per_atom": 5.7, "centre_eV": -2.46, "lower_mark_eV": -4.3, "upper_mark_eV": -1.4}}, "shares_within_0.3_eV_of_the_valence_band_top_percent": {"Fe 3d": 77, "Cl 3p": 21, "the rest": 2}, "shares_within_0.3_eV_of_the_conduction_band_bottom_percent": {"Fe 3d": 79, "Cl 3p": 6, "the rest": 15}, "shares_of_the_highest_filled_state_percent": {"Fe 3d": 75, "Cl 3p": 23, "the rest": 2}, "shares_of_the_lowest_empty_state_percent": {"Fe 3d": 54, "Cl 3p": 7, "the rest": 39}}, "ground_state": {"method": "r²SCAN+U+rVV10", "program": "our DFT code", "energy_above_hull_meV_per_atom": 51, "magnetic_order": "antiferromagnetic"}, "notes_on_the_results": {"notes": ["The highest energy at which Rb 4p holds most of the states is −9.33 eV, and the next band begins 1.15 eV above that.", "The remaining notes are on the crystal's structure and ground state.", "The electrons with a U may settle in several states, and this is the lowest that a search found in this cell."]}, "run_times": {"this_property": ["Our DFT code, r²SCAN+U+rVV10 single point with density of states (32 atoms, 3×3×3 k-mesh, 245-point k-mesh for the density of states, spin-polarised): 4.2 min on 16 vCPUs (Intel Xeon)."]}}